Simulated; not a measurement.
{"formula": "Hf4CNS2", "space_group": "P-3m1", "property": "plasma frequency and Fermi velocity", "method": {"name": "r²SCAN", "program": "The DFT code and BoltzTraP2 26.3.1", "known_error": "In our tests on 28 metals, its plasma frequencies missed the measured ones by 13% in the median and were mostly too high, most of all in the magnets Fe and FeSn, at 1.7 and 2.6 times the measured."}, "notes": ["BoltzTraP2 interpolated the bands from 558 irreducible k-points. The sums over the Fermi surface are at 300 K, without spin–orbit coupling. The plasma frequency is Drude's, unscreened. All electrons are taken to have one mean free path λ, which isn't calculated. Correlations that make electrons heavier are left out."], "values": {"plasma_frequency_eV": 4.51, "rms_fermi_velocity_1e5_m_per_s": 5.88, "resistivity_times_mean_free_path_1e-16_ohm_m2": 15.1, "lowest_plasma_frequency_eV": 3.18, "highest_plasma_frequency_eV": 5.05, "resistivity_times_mean_free_path_along_best_axis_1e-16_ohm_m2": 12.2, "resistivity_times_mean_free_path_along_worst_axis_1e-16_ohm_m2": 29.0}, "structure": {"cell": {"a": 3.366, "c": 11.908}, "sites": [["Hf", "2d", "1/3", "2/3", 0.1004], ["Hf", "2d", "1/3", "2/3", 0.4032], ["C", "1a", 0, 0, 0], ["N", "1b", 0, 0, 0.5], ["S", "2d", "1/3", "2/3", 0.7457]], "relaxed_in": "r²SCAN", "starting_structure": "a calculated one from the Open Quantum Materials Database"}, "ground_state": {"method": "r²SCAN", "program": "dft", "energy_above_hull_meV_per_atom": 79, "magnetic_order": "none"}, "notes_on_the_results": {"notes": ["The plasma frequency is 5.05 eV in the ab plane and 3.18 along c, with a root mean square of 4.51. On their own k-mesh, these sums have 0.33 states per eV and atom at the Fermi level.", "The resistivity times λ is 12.2 × 10⁻¹⁶ Ω m² in the ab plane and 29.0 along c, with a harmonic mean of 15.1."]}, "run_times": {"this_property": ["r²SCAN single point with band energies (8 atoms, 576 k-points, bands at 88 k-points): 18 s on 4 vCPUs (Intel Xeon).", "r²SCAN single point with band energies, 4 runs (8 atoms, 576 k-points): from 6 s (bands at 218 k-points) to 17 s (bands at 320 k-points) on 16 vCPUs, summing to 57 s.", "BoltzTraP2, band interpolation and Boltzmann transport, 3 runs (8 atoms, 5 bands): from 5 s (88 irreducible k-points) to 5 s (558 irreducible k-points) on 4 vCPUs (AMD EPYC), summing to 15 s.", "Together these used 17 vCPU-minutes."]}}